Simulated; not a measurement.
{"title": "Diffusion of Be through AuAl₂, by Al vacancies", "series": ["Be in intermetallic compounds, on a host atom's site", "Guests in AuAl₂, on the Al site"], "method": "Plane-wave PAW DFT in our DFT code, in a neutral periodic cell of the ideal crystal, of fixed size, at 0 K, with no zero-point energy or spin–orbit coupling. The learned potential PET-MAD-S 1.6 proposed starting structures, and gives none of the values. r²SCAN relaxed them with quicker settings: a 2×2×2 k-mesh, a smearing of 0.2 eV, coarser grids, larger cores for a host's late metals, and plane waves that fade out around 390 eV. r²SCAN's energies are single points at those structures, on a 6×6×6 mesh (interpolated from a coarser one) with that cutoff at 450 eV and a search for lower electronic and magnetic states, and are extrapolated from a smearing of 0.1 eV to none. PBEsol, RPBE and optB86b-vdW gave single points on the coarse mesh, with spin only where r²SCAN has moments and with those structures stretched to each one's own lattice, and take r²SCAN's correction for the mesh.", "search": "The potential found 9 forms and tried 59 paths between them. r²SCAN then made 12 relaxations, screened the saddles that could matter by single points, and made 9 climbing-image elastic bands, from bent starts. No saddle's vibrations were calculated. The search allows one vacancy, within 5.5 Å of the guest, and at most one host atom on a wrong site, so it leaves out clusters of vacancies. This is diffusion through the perfect lattice, while in a real film grain boundaries are often much faster.", "definitions": "The migration barrier is the highest saddle of the lowest path found on which the guest can travel without end, over the defect's lowest form. The pair has to travel as a whole, so the vacancy must also get round the guest, or leave it and come back. A binding energy is positive where the two attract. The activation energies are the highest saddle over the lone guest on its site, with and without the cost of making the vacancy, and hold at low temperature while few guests are paired. But where a vacancy costs less than the binding energy, most guests on these sites are paired in equilibrium, so the one with equilibrium vacancies counts from the pair, and equals the migration barrier. Clusters aren't allowed for. A guest that prefers another sort of site has to pay that difference too. A removed host atom goes to a reservoir at either of two limits. Each is where the host meets that pure element (face-centred cubic Au; face-centred cubic Al) or, if that comes first, where the other element's vacancies cost nothing. Each method has its own limits, which are named as in r²SCAN. These are outer bounds, which ignore antisites, the host's other compounds and any that the guest would form. A relaxation volume is by how much the defect would swell a free crystal, and directions are on the conventional cell's three axes.", "known_errors": "Against measurements, the main method's activation energies with equilibrium vacancies, taken at a pure element's chemical potential or midway between the two and not at these records' narrower limits, were 51% off on average (2.25 eV, and at worst 101% too high, for Mo in MoSi₂) for 10 cases in TiC, ZrC, NbC, NiAl, MoSi₂, TiSi₂, CoSi₂ and TiN, and 9 were too high. That misses our mark for the values. The other functionals erred alike. The cell's size and the search's limits explain a part. The rest, which wasn't tested, is probably that real samples are off stoichiometry, and diffuse by clusters of defects or along boundaries. So diffusion in a real film may be many decades faster. The barrier wasn't checked apart from the other terms. In tests, a final mesh 1.6 times as dense moved 9 barriers by 0.01 eV on average (0.4% of their size, and 0.03 eV at most), and 21 vacancies' formation energies by 0.03 eV on average (1.4% of their size, and 0.13 eV at most). Cells of twice the size moved 14 barriers by 0.09 eV on average (3.0% of their size, and 0.39 eV at most), and 12 vacancies' formation energies by 0.07 eV on average (2.3% of their size, and 0.29 eV at most). VASP in our DFT code's place moved 7 barriers by 0.01 eV on average (0.3% of their size, and 0.02 eV at most), and 4 vacancies' formation energies by 0.01 eV on average (0.3% of their size, and 0.02 eV at most). The search can miss a lower path or form. Of 53 routes that a test searched again, twice as hard and with other potentials, 4 ended with a saddle or a resting form over 0.1 eV lower, and 2 with one that much higher, by up to 23% of the barrier. Binding energies are less sure in proportion. The denser mesh moved 7 of them by 0.03 eV on average (9% of their size, and 0.06 eV at most), and the larger cells moved 10 by 0.04 eV (10%, and 0.14 eV at most).", "host": {"name": "AuAl₂", "structure": "fluorite", "space_group": "Fm-3m (225)", "r²SCAN lattice constants, Å": [6.012, 6.012, 6.012], "r²SCAN bulk modulus, GPa": 118, "supercell": "96 sites, at least 12.02 Å from their images", "formation energy, eV per atom": {"r²SCAN": -0.48, "PBEsol": -0.45, "RPBE": -0.42, "optB86b-vdW": -0.44}, "r²SCAN mean Bader charges, e": {"Au": -3.81, "Al": 1.9}, "r²SCAN chemical potentials, in eV from the pure elements'": {"Au-rich": {"Au": 0.0, "Al": -0.73}, "Al-rich": {"Au": -1.45, "Al": 0.0}}}, "values": {"migration barrier, eV": {"r²SCAN": 1.14, "PBEsol": 1.11, "RPBE": 0.98, "optB86b-vdW": 1.14}, "vacancy's formation energy, eV": {"against pure Al": {"r²SCAN": 1.9, "PBEsol": 1.92, "RPBE": 1.49, "optB86b-vdW": 1.74}, "Au-rich": {"r²SCAN": 1.18, "PBEsol": 1.24, "RPBE": 0.86, "optB86b-vdW": 1.08}, "Al-rich": {"r²SCAN": 1.9, "PBEsol": 1.92, "RPBE": 1.49, "optB86b-vdW": 1.74}}, "activation energy with equilibrium vacancies, eV": {"Au-rich": {"r²SCAN": 2.28, "PBEsol": 2.35, "RPBE": 1.83, "optB86b-vdW": 2.21}, "Al-rich": {"r²SCAN": 3.01, "PBEsol": 3.03, "RPBE": 2.46, "optB86b-vdW": 2.87}}, "binding energy of the lowest pair, eV": {"r²SCAN": 0.04, "PBEsol": 0.01, "RPBE": 0.01, "optB86b-vdW": 0.01}, "activation energy at a fixed concentration of vacancies, eV": {"r²SCAN": 1.11, "PBEsol": 1.11, "RPBE": 0.97, "optB86b-vdW": 1.13}, "r²SCAN binding energy of a pair 5.21 Å apart, eV": 0.04, "the path's highest hop that moves the guest": {"in which": "the guest moves 4.26 Å", "its top over the lowest pair, eV": {"r²SCAN": 1.14, "PBEsol": 1.11, "RPBE": 0.98, "optB86b-vdW": 1.14}}, "directions": "That barrier is for travel in all three dimensions.", "agreement": "r²SCAN, PBEsol, RPBE and optB86b-vdW put the migration barrier from 0.98 to 1.14 eV, a spread of 14% of r²SCAN's value."}, "rates": {"about": "Each is log₁₀ of a rate in s⁻¹, as ν exp(−E/kT) with that functional's energy. ν is 5.5 THz, the frequency in a sine-shaped well of the limiting hop's r²SCAN height, length and mass. That leaves out the entropy and the number of equivalent hops, which can add two or more decades, and an error of 0.1 eV is 0.75 decades at 400 °C.", "one pair's passages over the highest saddle": {"100 °C": {"r²SCAN": -2.7, "PBEsol": -2.3, "RPBE": -0.5, "optB86b-vdW": -2.6}, "400 °C": {"r²SCAN": 4.2, "PBEsol": 4.4, "RPBE": 5.4, "optB86b-vdW": 4.2}, "800 °C": {"r²SCAN": 7.4, "PBEsol": 7.5, "RPBE": 8.1, "optB86b-vdW": 7.4}}}, "the lowest form, in r²SCAN": {"form": "The guest is on a site of Al, 0.21 Å from its centre. Empty site: Al (5.4 Å from the guest).", "guest's nearest atoms' distances, Å": {"Au": [2.48, 2.48, 2.48, 2.75], "Al": [2.84, 2.85, 2.85, 3.11, 3.12, 3.12]}, "guest's Bader charge, e": 1.49, "guest's Bader volume, Å³": 3.6, "guest's moment, μB": 0.0, "relaxation volume, Å³": -7.4, "atoms around the guest (x y z from it, Å)": "Au -1.60 -1.34 1.34; Au 1.34 1.60 1.34; Au 1.34 -1.34 -1.60; Au -1.58 1.59 -1.59; Al -0.12 0.12 2.84; Al -0.12 -2.84 -0.12; Al 2.85 0.12 -0.12; Al -3.11 0.13 -0.13; Al -0.12 3.11 -0.13; Al -0.12 0.13 -3.11"}, "the highest saddle, in r²SCAN": {"on a hop in which": "the guest moves 4.26 Å", "guest's nearest atoms' distances, Å": {"Au": [2.46, 2.98, 2.98, 2.99, 2.99], "Al": [2.5, 2.5, 2.84, 2.84, 2.88, 2.88]}, "guest's Bader charge, e": 1.2, "guest's Bader volume, Å³": 5.6, "guest's moment, μB": 0.0, "relaxation volume, Å³": -7.3, "atoms around the guest (x y z from it, Å)": "Au 0.00 0.00 2.46; Al -1.57 1.57 1.15; Al 1.57 -1.57 1.15; Al -1.47 1.47 -1.93; Al 1.47 -1.47 -1.93; Al -1.50 -1.51 -1.94; Al 1.51 1.50 -1.94; Au -2.95 -0.01 -0.40; Au 0.01 2.95 -0.40; Au -0.01 -2.96 -0.40; Au 2.96 0.01 -0.40; Au 0.00 0.00 -3.49"}, "path": {"about": "Energies here are r²SCAN's with the quicker settings, over form A, which is the lowest with the final ones. These hops can be repeated without end, and each round advances the guest by 3.68 Å along [2 1 1] on average.", "forms": {"A": {"energy, eV": 0.0, "form": "The guest is on a site of Al, 0.21 Å from its centre. Empty site: Al (5.4 Å from the guest)."}, "B": {"energy, eV": 0.07, "form": "The guest is on a site of Al, 0.02 Å from its centre. Empty site: Al (4.3 Å from the guest)."}, "C": {"energy, eV": 0.12, "form": "The guest is on a site of Al, 0.16 Å from its centre. Empty site: Al (3.2 Å from the guest)."}}, "hops": [{"from": "A", "to": "B", "in which": "an atom of Al moves 2.99 Å", "top, eV": 1.19}, {"from": "B", "to": "C", "in which": "an atom of Al moves 3.0 Å", "top, eV": 1.2}, {"from": "C", "to": "B", "in which": "an atom of Al moves 3.0 Å", "top, eV": 1.2}, {"from": "B", "to": "B", "in which": "the guest moves 4.26 Å", "top, eV": 1.11}, {"from": "B", "to": "A", "in which": "an atom of Al moves 2.99 Å", "top, eV": 1.19}]}, "run_times": ["r²SCAN relaxation of the perfect supercell, in our DFT code (96 atoms): 43 s on 16 vCPUs (AMD EPYC).", "r²SCAN single points at the full cutoff, on the fine mesh with a search for lower electronic states, and on the coarse mesh, in our DFT code, 9 runs (95 to 96 atoms): 23 to 35 s each on one H100.", "single points in PBEsol, RPBE, optB86b-vdW, in our DFT code, 4 runs (95 to 96 atoms): 10 to 25 s each on one H100.", "relaxations of a reference crystal or molecule in each functional, in our DFT code, 8 runs (1 to 3 atoms): 5 to 18 s each on 8 vCPUs (AMD EPYC, Intel Xeon).", "a search for forms and paths with the learned potential PET-MAD-S 1.6, which only proposes structures (95 atoms): 588 s on 8 vCPUs (Intel Xeon).", "a stretch of the search for the lowest path, which is many r²SCAN relaxations and elastic bands, in our DFT code (95 atoms): 194 s on one H100.", "a search for single sites' forms with the learned potential PET-MAD-S 1.6, which only proposes structures, 2 runs (95 to 96 atoms): 60 to 202 s each on 4 vCPUs (AMD EPYC, Intel Xeon).", "r²SCAN relaxations of one site, in our DFT code, 2 runs (95 to 96 atoms): 48 to 123 s each on 8 vCPUs (AMD EPYC, AMD EPYC 9755)."]}